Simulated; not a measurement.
{"formula": "Ag2ZnSiTe4", "space_group": "I-4", "property": "doping limits", "method": {"name": "r²SCAN+rVV10 supercells of the charged native defects, at one k-point, corrected for their size, and set against HSE06's band edges", "program": "VASP 6.6.1, with our DFT code for the band edges and the permittivity, and pydefect 0.10.1 for the correction", "known_error": "Where two crystals' limits differed by 0.75 eV or more, the one with the lower value had reached the higher measured carrier density in 26 of 26 p-type pairs, mostly against three oxides, and 36 of 47 n-type ones, and in wide gaps the limits can be too hopeful by 0.7 eV or more."}, "notes": ["A limit is the Fermi level at which the first of these native defects costs nothing, and says nothing of whether a dopant dissolves or is shallow.", "The remaining notes are on the crystal's structure and ground state.", "r²SCAN+rVV10 puts Cu's and Ag's filled d levels too high, so such a compound's gap is typically 0.6 to 1.1 eV too narrow, and can close.", "With spin–orbit coupling a gap in r²SCAN+rVV10 is usually too narrow, so it needn't be nearer the real one than the gap without."], "structure": {"cell": {"a": 6.303, "c": 11.82}, "sites": [["Ag", "2a", 0, 0, 0], ["Ag", "2c", 0, 0.5, 0.25], ["Zn", "2b", 0, 0, 0.5], ["Si", "2d", 0, 0.5, 0.75], ["Te", "8g", 0.2242, 0.2593, 0.627]], "relaxed_in": "r²SCAN+rVV10", "starting_structure": "a calculated one, made by putting other elements into a structure from the Materials Project or the Crystallography Open Database and relaxing it with the learned potential PET-OMat"}, "values": {"host_band_gap_eV": 1.56, "p_type_limit_above_valence_band_eV": 0.02, "n_type_limit_below_conduction_band_eV": 0.99, "growth_for_these_limits": "the best for each doping"}, "ground_state": {"method": "r²SCAN+rVV10", "program": "our DFT code", "energy_above_hull_meV_per_atom": 0, "magnetic_order": "none"}, "notes_on_the_results": {"notes": ["The limits are from vacancies of Ag, Zn, Si and Te; the vacancy of a whole SiTe₄ ion; interstitial Ag, Zn, Si and Te; the antisites Te on Ag, Te on Zn, Te on Si, Ag on Te, Zn on Te, Zn on Ag, Si on Ag, Si on Zn, Ag on Zn, Zn on Si and Si on Te. Net charges are in brackets, with any spin. With its electrons paired, each is taken at its usual charges, or, if it has none, at growing charges of both signs, up to one that is too great for it, and beyond 4 only as far as its ions' full charges lead. Unpaired electrons are tried where one of those states has a level for them. A listed state needn't be the defect's stable one anywhere in the gap, and at a high charge may include carriers that the host traps beside it. No molecular ion was calculated as an interstitial. The supercell has 48 atoms, and its images lie 11.6 Å apart. There, at one mean-value k-point, away from Γ, VASP relaxed 72 defect structures with PBEsol, and then, with r²SCAN+rVV10, each defect's best at each charge that it held. A relaxation stops, often at its first step in the second functional, once it is predicted to gain under 4 meV more in the first or 8 meV in the second, and that gain is counted. One that runs out of steps may have up to 50 meV left. The size correction (after Kumagai and Oba) uses a static permittivity of 11.1 to 11.2 by axis.", "Aligned by the mean electrostatic potential, HSE06's valence-band top lies 0.28 eV below r²SCAN+rVV10's, and its conduction-band bottom 0.19 eV above r²SCAN+rVV10's, whose gap is 1.08 eV with the supercell's settings. These values leave out spin–orbit coupling, which narrows the ground state's gap by 0.18 eV. The chemical potentials are bounded by the crystal's competing phases, calculated in our DFT code with r²SCAN+rVV10 at 0 K. Any lower form of its own formula is ignored.", "p-type limit: 0.02 eV, counted from the valence-band top into the gap. With the Fermi level there, Zn on Ag (+) costs nothing. By HSE06's edges that is too near the edge to tell whether p-type doping is hindered. This is in the growth that favours p-type doping most, with chemical potentials, counted from the elements at 0 K, of −0.13 eV for Ag, −1.07 eV for Zn, −0.24 eV for Si and 0.00 eV for Te, in equilibrium with elemental Te, solid Si₂Te₃ from our own calculations, solid ZnTe from the Materials Project and solid Ag₈SiTe₆ from Alexandria. The limit depends on how stable solid Si₂Te₃ and solid Ag₈SiTe₆ really are, for which only a predicted structure was used.", "In that growth, with the Fermi level at the valence-band top, the formation energies, in the order in which the donors would pin it, are −0.02 eV for Zn on Ag (+), 0.35 eV for Si on Zn (2+), 0.37 eV for interstitial Ag (+), 1.54 eV for Si on Ag (3+), 1.35 eV for Te on Zn (2+), 1.39 eV for interstitial Zn (2+), 1.46 eV for Te on Ag (2+, spin 1/2), 2.25 eV for Te on Ag (3+), 1.58 eV for Si on Ag (2+, spin 1/2), 0.90 eV for Te on Ag (+), 1.97 eV for Te on Si (2+), 2.08 eV for the Te vacancy (2+), 1.05 eV for Si on Zn (+, spin 1/2), 1.05 eV for Te on Zn (+, spin 1/2), 3.19 eV for Ag on Te (3+), 2.14 eV for interstitial Si (2+), 1.24 eV for Te on Si (+, spin 1/2), 2.59 eV for Ag on Te (2+, spin 1/2), 3.55 eV for Zn on Te (2+), 1.89 eV for interstitial Zn (+, spin 1/2), 2.00 eV for Ag on Te (+), 2.18 eV for the Te vacancy (+, spin 1/2), 2.75 eV for interstitial Si (+, spin 1/2) and 2.93 eV for Zn on Te (+, spin 1/2). Where a defect costs more at a greater charge, by these energies it never takes that charge with the Fermi level in the gap. For the SiTe₄ vacancy (4+) there is only a rough estimate from PBEsol, by which it would pin the Fermi level later. Zn on Ag (+) has 4 Te at 2.68 Å, where Ag had 4 Te at 2.75 Å.", "n-type limit: 0.99 eV, counted from the conduction-band bottom into the gap. With the Fermi level there, the Ag vacancy (−) costs nothing. This is in the same growth. The limit depends on how stable solid Si₂Te₃ and solid Ag₈SiTe₆ really are, for which only a predicted structure was used.", "In that growth, with the Fermi level at the conduction-band bottom, the formation energies, in the order in which the acceptors would pin it, are −0.99 eV for the Ag vacancy (−), −0.83 eV for Ag on Zn (−), −1.56 eV for the Zn vacancy (2−), −1.03 eV for Zn on Si (2−), −0.29 eV for the Zn vacancy (−, spin 1/2), −0.10 eV for the Si vacancy (3−, spin 1/2), −0.04 eV for the Si vacancy (4−), 0.11 eV for Zn on Si (−, spin 1/2), 1.27 eV for Si on Te (2−), 2.88 eV for Zn on Te (4−), 1.75 eV for the Te vacancy (2−), 2.73 eV for Zn on Te (3−, spin 1/2), 1.96 eV for Ag on Te (2−, spin 1/2), 2.76 eV for Zn on Te (2−), 1.45 eV for Si on Te (−, spin 1/2), 1.88 eV for Ag on Te (−), 2.14 eV for the Te vacancy (−, spin 1/2), 2.14 eV for interstitial Te (−, spin 1/2) and 2.78 eV for Zn on Te (−, spin 1/2). Where a defect costs more at a greater charge, by these energies it never takes that charge with the Fermi level in the gap. For interstitial Te (2−) and Ag on Te (3−) there is only a rough estimate from PBEsol, by which each would pin the Fermi level later. Around the Ag vacancy (−), its 4 nearest Te (at first 2.75 Å away) move about 0.25 Å inwards.", "Interstitial Si (4+), interstitial Si (3+), Te on Zn (4+), Te on Zn (3+), Zn on Te (4+) and Zn on Te (3+) are left out, since each doesn't hold that charge here, and takes electrons from the valence band or from distant atoms. Whether a defect holds a charge was tested only in PBEsol or r²SCAN, so a state that is left out might be held with the Fermi level between r²SCAN's band edge and HSE06's. The p-type limit lies beyond r²SCAN's own band edge, so such a state could pin the Fermi level sooner. A hole or an electron in a wide orbital that is made of a band's own states is taken to move with that band's edge from r²SCAN to HSE06. The formation energies above include that change, which is 0.56 eV for Te on Ag (3+), 0.28 eV for Te on Ag (2+, spin 1/2), 0.56 eV for Te on Si (2+), 0.56 eV for Ag on Te (3+), 0.28 eV for Ag on Te (2+, spin 1/2), 0.56 eV for Zn on Te (2+), 0.28 eV for the Zn vacancy (−, spin 1/2) and 0.28 eV for Zn on Si (−, spin 1/2)."]}, "run_times": {"this_property": ["Our DFT code, r²SCAN single point, 2 runs (8 atoms): 7 s (36 k-points) and 16 s (200 k-points) on 4 vCPUs (Intel Xeon).", "Our DFT code, r²SCAN single point with band energies, 3 runs (8 atoms): from 10 s (75 k-points, bands at 4 k-points) to 23 s (36 k-points, bands at 62 k-points) on 4 vCPUs (Intel Xeon), summing to 44 s.", "Our DFT code, HSE06 single point with band energies (8 atoms, 75 k-points, bands at 4 k-points): 75 s on 16 vCPUs (Intel Xeon).", "Our DFT code, r²SCAN DFPT Γ-point phonons, permittivity and Born charges with their ground state (8 atoms, 5×5×5 k-mesh, 6×6×6 k-mesh for the field's response in a reduced basis): 12 min on 16 vCPUs (Intel Xeon).", "pydefect, finite-size charge corrections, 117 runs: 1 to 3 s each on 4 vCPUs, summing to 3.9 min.", "Its runs, timed or not, include those on the perfect crystal, and any on an element, but not those behind its hull of competing phases."]}}